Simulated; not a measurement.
{"formula": "CsRb3Os2O8", "space_group": "P-3m1", "property": "magnetic ground state among collinear orders", "method": {"name": "r²SCAN", "program": "dft", "known_error": "On insulators without a U in our tests, it told rightly whether a magnet has a net moment or is an antiferromagnet in 124 of 135, missed measured ordered moments by 0.4 μB on average, and gave an order to 9 of 22 that really have none. Its competing phases and elements may have used any of our builds. Put on one zero, their energies agreed within 0.13 meV per atom in nine of ten, but about one magnetic run in fifty ended in another state."}, "notes": ["The moments are spins alone, and a site's is that within a sphere whose radius is about 0.4 of its atom's shortest bond. That holds only a third to three quarters of a 4d or 5d ion's spin.", "A label such as O1 counts that element's sites, in the structure's order.", "The values with spin–orbit coupling rest on a further run, with no atom moved and the spins started along c. All the others leave it out.", "With spin–orbit coupling a gap in r²SCAN is usually too narrow, so it needn't be nearer the real one than the gap without.", "The magnetic orders were compared without spin–orbit coupling, which is strong on Os, and can change which is lowest."], "caution": "Some of these results are doubtful; see the notes after them.", "values": {"magnetic_order": "antiferromagnetic", "kind_of_order_is_decided_in_this_method": true, "net_moment_μB_per_formula_unit": 0.0, "site_moments_μB": {"Os": [0.66, -0.66], "O1": [0.15, -0.15], "O2": [0.18, -0.18]}, "with_spin_orbit": {"sizes_of_spin_moments_μB": {"Os": 0.65, "O": 0.17}}, "without_it_on_the_same_k_points": {"sizes_of_spin_moments_μB": {"Os": 0.66, "O": 0.17}}, "list_of_orders": [{"order": "the ground state's order (spins opposed in 1/3 of the Os–Os pairs at 4.93 Å and 1/3 at 6.69 Å)", "energy_meV_per_magnetic_atom": -3.0}, {"order": "spins opposed in 2/3 of the Os–Os pairs at 4.93 Å and 1/3 at 6.69 Å", "energy_meV_per_magnetic_atom": -2.9}, {"order": "spins opposed in 1/3 of the Os–Os pairs at 4.93 Å and 2/3 at 6.69 Å", "energy_meV_per_magnetic_atom": -2.8}, {"order": "spins opposed in 2/3 of the Os–Os pairs at 4.93 Å and 2/3 at 6.69 Å", "energy_meV_per_magnetic_atom": -2.7}, {"order": "spins opposed in all of the Os–Os pairs at 4.93 Å and all at 6.69 Å", "energy_meV_per_magnetic_atom": -0.4}, {"order": "parallel spins", "energy_meV_per_magnetic_atom": 0}]}, "structure": {"cell": {"a": 6.327, "c": 8.915}, "sites": [["Cs", "1a", 0, 0, 0], ["Rb", "1b", 0, 0, 0.5], ["Rb", "2d", "1/3", "2/3", 0.1919], ["Os", "2d", "1/3", "2/3", 0.6856], ["O", "2d", "1/3", "2/3", 0.487], ["O", "6i", 0.1819, 0.8181, 0.7637]], "relaxed_in": "r²SCAN", "starting_structure": "a calculated one from the Alexandria database"}, "ground_state": {"method": "r²SCAN", "program": "dft", "energy_above_hull_meV_per_atom": 89}, "notes_on_the_results": {"notes": ["By their coarse meshes of k-points, the list's energies can be several meV off.", "Spins are opposed in 1/3 of the Os–Os pairs at 4.93 Å and in 2/3 at 6.33 Å. The spins form (100) layers 1.8 to 3.7 Å apart, two up and two down.", "This is the lowest state found from nine collinear starts. The list's distances and energies, per Os, are from rougher runs with fewer k-points, on the structure relaxed from parallel spins. With the full k-points, and relaxed only where that promised a gain, this state lies 3.0 meV per Os below parallel spins. Relaxing this order promised next to no gain, so its structure is the one to which the parallel start relaxed. The list leaves out further states, from −0.4 up.", "Without a U, the gap in r²SCAN of a compound with moments on an open d shell can be several times too narrow."]}}